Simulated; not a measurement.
{"formula": "Sr20Ta8O39", "space_group": "P1", "property": "Bader charges", "method": {"name": "r²SCAN, with Bader's analysis of the density", "program": "our DFT code", "known_error": "In our tests on over 100 crystals, our DFT code's and VASP's mean charges of an element differed by 0.01 e in the median, and by about 0.3 e at most, in perchlorates, where our DFT code's match a calculation with all the electrons."}, "notes": ["Sites are numbered by element in the order of the structure's list, and are given only where an element's atoms differ by 0.05 e or more.", "A Bader charge is not an oxidation state: in a salt it's usually smaller, and in an alloy it also counts how the atoms share the space.", "Our own script averages the atoms' charges, and gives any maximum of the density on a bond between two like atoms of a non-metal or metalloid to those atoms.", "Electrons between the atoms, as in an electride, count as an atom's unless the density has a maximum there.", "The values leave out spin–orbit coupling."], "caution": "The crystal's structure or ground state is in some doubt; see the notes after the results.", "structure": {"cell": {"a": 5.878, "b": 5.923, "c": 33.305, "alpha": 93.41, "beta": 90.06, "gamma": 119.64}, "sites": [["Sr", "1a", 0, 0, 0], ["Sr", "1a", -0.0397, -0.074, 0.808], ["Sr", "1a", 0.1015, 0.197, 0.236], ["Sr", "1a", 0.1364, 0.2246, 0.3411], ["Sr", "1a", 0.1957, 0.3756, 0.4499], ["Sr", "1a", 0.2103, 0.4154, 0.6468], ["Sr", "1a", 0.3056, 0.5806, 0.757], ["Sr", "1a", 0.31, 0.6119, 0.8674], ["Sr", "1a", 0.3389, 0.6857, 0.0691], ["Sr", "1a", 0.4428, 0.8846, 0.284], ["Sr", "1a", 0.4484, 0.8537, 0.1791], ["Sr", "1a", 0.5263, 0.0492, 0.5239], ["Sr", "1a", 0.5638, 0.0805, 0.6289], ["Sr", "1a", 0.6189, 0.2435, 0.7384], ["Sr", "1a", 0.6548, 0.3077, 0.9417], ["Sr", "1a", 0.6913, 0.3488, 0.0515], ["Sr", "1a", 0.7605, 0.5188, 0.1614], ["Sr", "1a", 0.786, 0.5579, 0.3581], ["Sr", "1a", 0.8734, 0.7376, 0.572], ["Sr", "1a", 0.8793, 0.7094, 0.467], ["Ta", "1a", -0.0155, -0.042, 0.904], ["Ta", "1a", 0.1286, 0.1046, 0.116], ["Ta", "1a", 0.2028, 0.3926, 0.5482], ["Ta", "1a", 0.3288, 0.6521, 0.9714], ["Ta", "1a", 0.5683, -0.0329, 0.404], ["Ta", "1a", 0.6352, 0.2698, 0.8366], ["Ta", "1a", 0.7759, 0.5416, 0.2599], ["Ta", "1a", 0.9928, 0.8297, 0.692], ["O", "1a", 0.0086, 0.1892, 0.0698], ["O", "1a", 0.0249, 0.5754, 0.0048], ["O", "1a", 0.085, 0.7502, 0.2259], ["O", "1a", 0.1022, 0.6006, 0.5158], ["O", "1a", 0.2043, 0.8499, 0.9371], ["O", "1a", 0.1125, 0.3071, 0.9373], ["O", "1a", 0.2064, 0.2029, 0.7105], ["O", "1a", 0.3031, 0.1828, 0.5821], ["O", "1a", 0.3263, 0.8314, 0.6916], ["O", "1a", 0.3155, 0.1554, 0.872], ["O", "1a", 0.3699, 0.893, 0.4505], ["O", "1a", 0.3493, 0.4811, 0.1319], ["O", "1a", 0.4151, 0.5904, 0.3884], ["O", "1a", 0.435, 0.709, 0.583], ["O", "1a", 0.4443, 0.0417, 0.3575], ["O", "1a", 0.4084, 0.9574, 0.8], ["O", "1a", 0.5179, 0.4731, 0.8071], ["O", "1a", 0.4681, 0.3348, 0.2923], ["O", "1a", 0.4597, 0.1014, 0.1161], ["O", "1a", 0.5016, 0.4643, 0.5113], ["O", "1a", 0.5449, -0.0257, 0.0061], ["O", "1a", 0.4408, 0.4594, 0.006], ["O", "1a", 0.5468, 0.6081, 0.2241], ["O", "1a", 0.6536, 0.7614, 0.9367], ["O", "1a", 0.6906, 0.2244, 0.2251], ["O", "1a", 0.7919, 0.3435, 0.4197], ["O", "1a", 0.7856, 0.7468, 0.7379], ["O", "1a", 0.8362, 0.4528, 0.6762], ["O", "1a", 0.7667, 0.0687, 0.8697], ["O", "1a", 0.8583, 0.6083, 0.8715], ["O", "1a", 0.8567, 0.8591, 0.2955], ["O", "1a", 0.884, 0.9155, 0.6452], ["O", "1a", 0.9077, 0.3265, 0.5839], ["O", "1a", 0.9025, -0.0334, 0.404], ["O", "1a", 0.9311, 0.3521, 0.8], ["O", "1a", 0.9338, 0.0209, 0.1628], ["O", "1a", 0.9661, 0.0758, 0.5124], ["O", "1a", 0.9686, 0.7305, 0.098], ["O", "1a", 1.0035, 0.47, 0.2967]], "relaxed_in": "r²SCAN", "starting_structure": "a calculated one from the Materials Project"}, "values": {"mean_charges_e": {"Sr": 1.6, "Ta": 2.83, "O": -1.4}, "charges_of_unlike_sites_e": {"Sr1": 1.6, "Sr2": 1.6, "Sr3": 1.62, "Sr4": 1.58, "Sr5": 1.6, "Sr6": 1.6, "Sr7": 1.57, "Sr8": 1.63, "Sr9": 1.59, "Sr10": 1.62, "Sr11": 1.58, "Sr12": 1.62, "Sr13": 1.58, "Sr14": 1.59, "Sr15": 1.63, "Sr16": 1.57, "Sr17": 1.6, "Sr18": 1.59, "Sr19": 1.62, "Sr20": 1.58, "Ta1": 2.54, "Ta2": 2.84, "Ta3": 2.96, "Ta4": 2.8, "Ta5": 2.85, "Ta6": 2.81, "Ta7": 2.96, "Ta8": 2.84, "O1": -1.35, "O2": -1.4, "O3": -1.43, "O4": -1.4, "O5": -1.4, "O6": -1.4, "O7": -1.41, "O8": -1.43, "O9": -1.39, "O10": -1.4, "O11": -1.34, "O12": -1.41, "O13": -1.41, "O14": -1.41, "O15": -1.34, "O16": -1.42, "O17": -1.39, "O18": -1.4, "O19": -1.39, "O20": -1.43, "O21": -1.41, "O22": -1.42, "O23": -1.41, "O24": -1.4, "O25": -1.41, "O26": -1.41, "O27": -1.35, "O28": -1.41, "O29": -1.41, "O30": -1.4, "O31": -1.43, "O32": -1.33, "O33": -1.41, "O34": -1.39, "O35": -1.42, "O36": -1.33, "O37": -1.43, "O38": -1.41, "O39": -1.43}, "mean_basin_volumes_Å3": {"Sr": 16.8, "Ta": 9.9, "O": 15.1}}, "ground_state": {"method": "r²SCAN", "program": "our DFT code", "energy_above_hull_meV_per_atom": 27, "magnetic_order": "none", "kind_of_order_is_decided_in_this_method": false}, "notes_on_the_results": {"notes": ["The remaining notes are on the crystal's structure and ground state.", "The crystal's relaxation moved far from the starting structure.", "The magnetic order is undecided, since the lowest states are too close to rank with confidence.", "The ground state's Fermi level lies about 0.6 eV above a gap of about 3.6 eV, with 2 electrons between them for every 67 atoms."]}, "run_times": {"this_property": ["Our DFT code, r²SCAN single point with Bader charges (67 atoms, 162 k-points): 16 min on 16 vCPUs (AMD EPYC)."]}}